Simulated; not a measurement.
{"material": "P6/mmm NbAu₂(11-20) on I4/mmm NbGa₃(001)", "family": "joints between two conductors", "design": {"substrate": "NbGa3", "film": "NbAu2", "fit": 1}, "method": "One abrupt interface between two stoichiometric slabs in vacuum, at 0 K, with the film strained to the substrate. Each crystal was relaxed beforehand in r²SCAN+rVV10 in VASP. The learned potential PET-MAD ranked its faces and endings, and with D3 chose the arrangement, and but for a ferromagnet set the film's thinning and inner displacements and each slab's far face, which DFT holds as they are. r²SCAN+rVV10 in our DFT code (PAW, 480 eV, dipole correction) relaxed up to 6 Å on each side of the interface, and the same atoms of each slab alone, for up to three pairs of endings. The values are those of the pair with the highest work of separation less what its two cuts cost in the potential.", "check_against_measurements": {"summary": "The works were compared with published values for 30 pairs. The 6 pairs of solid elements, whose values rest on estimated surface energies, were 0.27 J/m² off (root mean square), but the 24 of a metal on a carbide, nitride or boride, mostly measured as liquid drops and then raised by 28% (the median by which the solid metals' calculated surface energies exceed their liquids' measured surface tensions), were 1.3 J/m² too high on average, and their differences hardly beat predicting none (1.15 against 1.26 J/m²). The work functions of 41 faces, nearly all of elements, were 0.31 eV off, and 0.11 eV too low on average. Works between other compounds, and the distance, are unchecked. About a fifth of the library was added after this comparison: most of its magnets, ordered alloys and semimetals, every crystal of over 24 atoms, and those with Pr, Nd or a noble gas.", "properties": {"work of separation": {"bar": "missed, with an error in a change of 1.18 J/m², against a bar of 0.45 and 1.44 for predicting no change", "least_change_taken_as_resolved": "1.45 J/m²"}, "contact potential": {"bar": "missed, with an error in a change of 0.41 eV, against a bar of 0.30 and 0.82 for predicting no change", "least_change_taken_as_resolved": "0.45 eV"}}}, "known_limit": "Where a line on other endings gives only their values, their warnings weren't printed. Such an ending may have a field, charge in its bands, next to no gap or rearranged atoms, as about half of those in a test of junctions did.", "warnings": ["Nothing tests whether the two crystals would react, or whether this interface could be grown. Other faces, endings or oxygen contents can give very different values."], "substrate": {"formula": "NbGa3", "space_group": "I4/mmm", "lattice_lengths_A": [3.779, 3.779, 8.69], "face": "(001)", "cells_in_the_ending": 1, "outer_planes_before_relaxing": "NbGa, Ga₂ at 2.2 Å", "bare_work_function_eV": 4.43}, "film": {"formula": "NbAu2", "space_group": "P6/mmm", "lattice_lengths_A": [4.65, 4.65, 2.733], "face": "(11-20)", "cells_in_the_ending": 1, "outer_planes_before_relaxing": "NbAu₂, NbAu₂ at 2.3 Å", "bare_work_function_eV": 5.21}, "fit": "2 cells of NbAu₂(11-20) on 3 of NbGa₃(001), with [0001] along [110], in 42.8 Å² and 66 atoms; the film is strained by −0.5% and −2.2% in the plane and +1.2% along its normal", "values": {"work_of_separation_J_per_m2": 3.6, "shortest_distance_across_A": 2.58, "contact_potential_eV": 0.78}, "standard_errors": {"work_of_separation_J_per_m2": 0.04, "contact_potential_eV": 0.13, "shortest_distance_across_A": 0.01}, "definitions": {"work_of_separation_J_per_m2": "The energy to part the interface into two relaxed slabs, with the film still strained.", "shortest_distance_across_A": "The shortest distance between an atom of the substrate and one of the film.", "contact_potential_eV": "The film's work function less the substrate's, on the bare faces that join.", "standard_errors": "Rough allowances for tied endings, a field in a slab or charge in r²SCAN's bands. They aren't statistical, and leave out the method's own error."}, "search": ["the learned potential PET-MAD, with D3's dispersion, relaxed 32 placings of 2 pairs of endings, and has a work of separation of 3.92 J/m² for this one", "NbGa₃ ends, before relaxing and in one cell of its face, in NbGa, Ga₂ at 2.2 Å", "NbAu₂ ends, before relaxing and in one cell of its face, in NbAu₂, NbAu₂ at 2.3 Å"], "other_endings": ["in the same DFT with NbGa₃ ending in Ga₂, NbGa at 2.2 Å, which ranks 0.08 J/m² behind: contact potential +0.52 eV and work of separation 3.52 J/m²", "another pair of endings ties with the first, in this ranking or in the potential's alone, so its values could have come first"], "bonding": "shortest distance across 2.58 Å (Au–Ga, the film's atom first); contacts within 1.17 times their covalent radii and 0.7 Å of both atoms' shortest: Au–Ga 9.3 per nm² at 2.58–2.67 Å, Nb–Ga 9.3 per nm² at 2.85–2.86 Å, Au–Nb 9.3 per nm² at 2.86–2.88 Å, Nb–Nb 9.3 per nm² at 3.16–3.17 Å", "structure": {"cell_A": [[3.779, 3.779, 0.0], [-7.558, 3.779, 0.0], [0.0, 0.0, 36.0]], "symbols": "Ga Ga Nb Ga Ga Ga Nb Ga Ga Ga Nb Ga Ga Ga Nb Ga Ga Ga Nb Ga Ga Ga Nb Ga Ga Ga Nb Ga Ga Ga Nb Ga Ga Ga Nb Ga Nb Au Au Nb Au Au Nb Au Au Nb Au Au Nb Au Au Nb Au Au Nb Au Au Nb Au Au Nb Au Au Nb Au Au", "substrate_atoms": 36, "positions_from_the_learned_potential_A": [[-5.67, 3.78, 6.52], [-3.78, 1.9, 6.53], [-3.78, 3.78, 8.85], [-1.88, 5.67, 8.69], [-3.78, 1.89, 10.95], [-5.67, 3.78, 10.95], [-1.89, 5.67, 13.12], [-3.78, 3.78, 13.19], [-5.66, 3.78, 15.32], [-3.78, 1.89, 15.33], [-3.81, 3.81, 17.42], [-1.89, 5.67, 17.8], [1.89, 3.78, 6.52], [-3.78, 5.68, 6.53], [-3.78, 7.56, 8.85], [-5.66, 5.67, 8.69], [-3.78, 5.67, 10.95], [1.89, 3.78, 10.95], [1.89, 1.89, 13.12], [-7.55, 3.78, 13.19], [1.9, 3.77, 15.33], [-3.78, 5.67, 15.32], [-3.75, 7.53, 17.42], [-5.66, 5.66, 17.8], [-1.89, 3.78, 6.52], [0.0, 1.9, 6.53], [0.0, 3.78, 8.85], [-1.88, 1.89, 8.69], [0.0, 1.89, 10.95], [-1.89, 3.78, 10.95], [-1.89, 1.89, 13.11], [0.0, 3.78, 13.18], [-1.89, 3.79, 15.33], [0.01, 1.89, 15.33], [0.0, 3.78, 17.42], [-1.89, 1.89, 17.68], [-5.67, 3.78, 29.16], [-0.88, 0.88, 29.48], [-2.9, 2.9, 29.48], [-0.96, 2.83, 27.09], [-3.77, 3.76, 26.98], [-0.02, 0.01, 26.99], [-5.67, 3.77, 24.66], [-0.94, 0.93, 24.66], [-2.84, 2.83, 24.66], [-0.96, 2.82, 22.31], [-3.78, 3.77, 22.34], [3.77, 3.78, 22.34], [-3.78, 5.67, 19.96], [-0.91, 0.9, 19.97], [-2.88, 2.87, 19.97], [-3.78, 5.67, 29.16], [1.01, 2.77, 29.48], [-1.01, 4.79, 29.48], [0.93, 4.72, 27.09], [-1.88, 5.65, 26.98], [1.87, 1.9, 26.99], [-3.79, 5.66, 24.66], [0.95, 2.82, 24.66], [-0.95, 4.72, 24.66], [0.94, 4.72, 22.31], [-1.89, 5.67, 22.34], [-5.67, 5.66, 22.34], [-5.67, 3.78, 19.96], [0.95, 2.82, 20.0], [-0.95, 4.73, 20.0]], "relaxed_positions_A": [[-5.67, 3.78, 6.52], [-3.78, 1.9, 6.53], [-3.78, 3.78, 8.85], [-1.88, 5.67, 8.69], [-3.78, 1.89, 10.95], [-5.67, 3.78, 10.95], [-1.88, 5.66, 13.14], [-3.78, 3.78, 13.17], [-5.67, 3.78, 15.33], [-3.79, 1.9, 15.36], [-3.82, 3.82, 17.44], [-1.9, 5.67, 17.84], [1.89, 3.78, 6.52], [-3.78, 5.68, 6.53], [-3.78, 7.56, 8.85], [-5.66, 5.67, 8.69], [-3.78, 5.67, 10.95], [1.89, 3.78, 10.95], [1.89, 1.89, 13.14], [-7.55, 3.78, 13.17], [1.9, 3.77, 15.36], [-3.78, 5.67, 15.33], [-3.73, 7.52, 17.44], [-5.65, 5.66, 17.84], [-1.89, 3.78, 6.52], [0.0, 1.9, 6.53], [0.0, 3.78, 8.85], [-1.88, 1.89, 8.69], [0.0, 1.89, 10.95], [-1.89, 3.78, 10.95], [-1.89, 1.89, 13.15], [0.0, 3.78, 13.18], [-1.9, 3.79, 15.36], [0.01, 1.88, 15.36], [0.0, 3.78, 17.53], [-1.89, 1.89, 17.7], [-5.67, 3.78, 29.21], [-0.88, 0.89, 29.53], [-2.9, 2.9, 29.54], [-0.95, 2.83, 27.14], [-3.77, 3.76, 27.04], [-0.02, 0.01, 27.04], [-5.67, 3.77, 24.72], [-0.94, 0.94, 24.72], [-2.84, 2.84, 24.72], [-0.96, 2.82, 22.37], [-3.78, 3.75, 22.38], [3.78, 3.8, 22.37], [-3.78, 5.66, 20.0], [-0.92, 0.89, 19.99], [-2.86, 2.88, 19.99], [-3.78, 5.67, 29.21], [1.01, 2.78, 29.53], [-1.01, 4.79, 29.54], [0.94, 4.72, 27.14], [-1.88, 5.65, 27.04], [1.87, 1.9, 27.04], [-3.78, 5.66, 24.72], [0.95, 2.83, 24.72], [-0.95, 4.73, 24.72], [0.95, 4.73, 22.37], [-1.91, 5.66, 22.38], [-5.65, 5.67, 22.38], [-5.67, 3.78, 20.0], [0.94, 2.81, 20.05], [-0.94, 4.73, 20.05]], "largest_force_eV_per_A": 0.033}, "run_times": ["structure search with the learned potential PET-MAD and D3 (66 atoms): 125 s on 16 vCPUs (Intel Xeon).", "r²SCAN+rVV10 relaxation of a slab in our DFT code, 5 runs (30 to 66 atoms): 35 to 140 s each on 16 vCPUs (AMD EPYC, Intel Xeon).", "r²SCAN+rVV10 single point of a slab in our DFT code, 5 runs (30 to 66 atoms): 22 to 88 s each on 16 vCPUs (AMD EPYC, Intel Xeon)."]}